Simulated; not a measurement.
{"formula": "MnTiO3", "space_group": "R-3", "property": "a U for most anions' p and metals' d shells, and the gap", "method": {"name": "ACBN0, starting from the crystal as relaxed in r²SCAN+U (U = 1.7 eV on Mn and 1.4 eV on Ti)", "program": "Octopus 16.4; Quantum ESPRESSO 7.5", "run_in": "PBEsol+U by ACBN0", "as_run": ["Octopus calculated a U, less its J, for each shell below, from its own orbitals and occupations by ACBN0, self-consistently in PBEsol, starting from the ground state's magnetic order, without spin–orbit coupling and with no atom moved."], "by_quantity": ["band gap: PBEsol with ACBN0's U's"], "in_general": "ACBN0 gives most anions' p shells and most metals' filled or filling d shells a U, from their Hartree–Fock energy, self-consistently in PBEsol without spin–orbit coupling. Its orbitals aren't orthogonalised, which can change gaps by 1 eV. A magnet starts from its ground state's order, and its orbitals' states aren't searched. On 67 crystals, four magnetic, our tests missed measured gaps by 0.5 eV on average, and by up to 2.4. Octopus calculates the U's and the bands, and Quantum ESPRESSO checks the gap with the same U's. Our own scripts read the gaps from them."}, "notes": ["Octopus calculated a U, less its J, for each shell below, from its own orbitals and occupations by ACBN0, self-consistently in PBEsol, starting from the ground state's magnetic order, without spin–orbit coupling and with no atom moved.", "Hubbard U: Mn 3d 3.33, Ti 3d 0.35 and O 2p 7.50 eV. No other shell gets one. A state counts towards a U by its share on that shell, so the U is smaller, often by half, where the shell's band mixes with another.", "The band edges were sought on the k-mesh, and at the ground state's own edges and nearest valleys."], "structure": {"cell": {"a": 5.143, "c": 14.29}, "sites": [["Mn", "6c", 0, 0, 0.1408], ["Ti", "6c", 0, 0, 0.3525], ["O", "18f", 0.015, 0.3775, 0.9227]], "relaxed_in": "r²SCAN+U (U = 1.7 eV on Mn and 1.4 eV on Ti)", "starting_structure": "a measured one from the Crystallography Open Database"}, "values": {"band_gap_by_ACBN0_in_eV": 2.33, "mean_U_of_the_most_electronegative_anion's_p_shell_by_ACBN0_in_eV": 7.5}, "notes_on_the_results": {"notes": ["Band gap: those U's give 2.33 eV (Quantum ESPRESSO, which checks it, gives 2.33 eV). In plain PBEsol, on the same structure, the gap is 1.56 eV.", "Moments in those shells, with the ground state's in atomic spheres after them: Mn 3d 4.51 (4.15) μB."]}, "run_times": {"this_calculation": ["Octopus, PBEsol ACBN0 self-consistent DFT+U ground state with a second run without U (10 atoms, 4×4×4 k-mesh, 30×34×30 real-space grid, spin-polarised): 19 min on 16 vCPUs (AMD EPYC)."]}}